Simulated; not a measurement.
{"formula": "Nb3Fe8Zn", "space_group": "R3m", "property": "magnetic ground state among collinear orders", "method": {"name": "r²SCAN", "program": "dft", "known_error": "On metals of V to Ni other than oxides and halides in our tests, it told rightly whether a magnet has a net moment or is an antiferromagnet in 82 of 96, made strong magnets' net moments 14% too large on average, and gave moments to 13 of 22 that have no magnetic order. Its competing phases and elements may have used any of our builds. Put on one zero, their energies agreed within 0.13 meV per atom in nine of ten, but about one magnetic run in fifty ended in another state."}, "notes": ["The moments are spins alone, and a site's is that within a sphere whose radius is about 0.4 of its atom's shortest bond.", "A label such as Nb1 counts that element's sites, in the structure's order.", "The polarisation is averaged over about 0.1 eV.", "Moments that are too large can reverse the polarisation's sign, as they do in iron.", "r²SCAN puts the magnetic metals Cr, Fe and Co too low in energy beside many of their compounds, so one that has been made can seem unstable, most of all where that element is among its competing phases.", "In our tests r²SCAN made most magnetic metals' net moments too large, a few by over half. A weak moment can be several times too large, and even a large one may not be real."], "caution": "Some of these results are doubtful; see the notes after them.", "structure": {"cell": {"a": 4.826, "c": 23.717}, "sites": [["Nb", "3a", 0, 0, 0], ["Nb", "3a", 0, 0, 0.127], ["Nb", "3a", 0, 0, 0.5056], ["Fe", "3a", 0, 0, 0.3146], ["Fe", "3a", 0, 0, 0.8145], ["Fe", "9b", 0.1666, 0.8334, 0.3976], ["Fe", "9b", 0.1675, 0.8325, 0.8984], ["Zn", "3a", 0, 0, 0.6282]], "relaxed_in": "r²SCAN", "starting_structure": "a calculated one from the Alexandria database"}, "values": {"magnetic_order": "ferrimagnetic", "kind_of_order_is_decided_in_this_method": true, "net_moment_μB_per_formula_unit": 15.64, "magnetisation_T": 1.14, "site_moments_μB": {"Nb1": -0.9, "Nb2": -0.37, "Nb3": -0.55, "Fe1": 2.28, "Fe2": 2.53, "Fe3": 2.4, "Fe4": 2.37, "Zn": -0.09}, "spin_polarisation_at_fermi_level_percent": 15, "list_of_orders": [{"order": "the ground state's order (spins opposed in none of the Fe1–Fe4 pairs at 2.40 Å, none of the Fe1–Fe3 pairs at 2.41 Å, none of the Fe2–Fe3 pairs at 2.42 Å, none of the Fe2–Fe4 pairs at 2.43 Å and all of the Fe4–Nb1 pairs at 2.79 Å)", "energy_meV_per_magnetic_atom": 0}, {"order": "spins opposed in none of the Fe1–Fe4 pairs at 2.40 Å, none of the Fe1–Fe3 pairs at 2.41 Å, all of the Fe2–Fe3 pairs at 2.42 Å, none of the Fe2–Fe4 pairs at 2.43 Å and all of the Fe4–Nb1 pairs at 2.79 Å", "energy_meV_per_magnetic_atom": 26}, {"order": "spins opposed in all of the Fe1–Fe4 pairs at 2.40 Å, none of the Fe1–Fe3 pairs at 2.41 Å, none of the Fe2–Fe3 pairs at 2.42 Å, none of the Fe2–Fe4 pairs at 2.43 Å and none of the Fe4–Nb1 pairs at 2.79 Å (0.3 μB on Nb)", "energy_meV_per_magnetic_atom": 31}]}, "ground_state": {"method": "r²SCAN", "program": "dft", "energy_above_hull_meV_per_atom": 39}, "notes_on_the_results": {"notes": ["By their coarse meshes of k-points, the list's energies can be several meV off.", "This is the lowest state found from 70 collinear starts. The list's distances and energies, per Fe, are from rougher runs with fewer k-points, on the structure relaxed from parallel spins. Some spins of a parallel start turned over by themselves, so there is no relaxed parallel state to compare with. The list leaves out further states, from +35 up."]}}